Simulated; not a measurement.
{"conductor": "Mo (bcc)", "grain_boundary": "asymmetric 40.5° boundary (5 -14 3)/(-5 -13 6) (Σ23)", "guest": "C", "series": ["One C atom in each repeat of the asymmetric 40.5° boundary (5 -14 3)/(-5 -13 6) (Σ23) of Mo (bcc)"], "method_of_the_energies": "Plane-wave PAW DFT in our DFT code, at 0 K, without vibrations or spin–orbit coupling. The periodic cell has 288 atoms, and two boundaries about 15 Å apart, which an inversion makes alike. r²SCAN relaxed its atoms (to 0.015 eV/Å, on a coarser mesh, and without the program's test for saddles) and its third vector. The energies are single points on a mesh of 14 k-points in the whole zone, in a single layer along the normal, with a Gaussian smearing of 0.15 eV extrapolated to none, and with the search for lower electronic states on. Those in PBEsol and RPBE are on r²SCAN's structures, scaled evenly to each method's own bulk volume. The plane waves fade out smoothly around 540 eV in r²SCAN, 510 eV in PBEsol and 510 eV in RPBE. The segregation energy is the cost of moving the guest to the boundary from the perfect crystal, so a negative one favours the boundary. In the perfect crystal the guest has the lowest of 2 forms that r²SCAN relaxed, in holes that a learned potential proposed or in an atom's place. That cell is fixed, and has 144 sites and 64 k-points. Any of the host's atoms that are gained or lost count at the bulk's energy. The clean boundary has the same cutoffs and k-points.", "method_of_the_resistance": "Landauer transmission at zero bias between two semi-infinite perfect crystals, from plane-wave PAW DFT in our DFT code, in r²SCAN, PBEsol and LAK (the meta-GGA of Lebeda, Aschebrock and Kümmel), all on one structure. The junction's potential comes from a slab of 433 atoms, with about 15 Å or more of each crystal, k-points that span 38 Å or more, a Gaussian smearing of 0.1 eV and no search for lower electronic states. Each crystal's potential comes from a bulk run of its own. The plane waves fade out smoothly around 540 eV in r²SCAN, 510 eV in PBEsol and 570 eV in LAK. The conductance per area, G, is averaged over the electrons' energies at 300 K, with the atoms at rest, and is summed over 42 inequivalent k-points in r²SCAN, on a fixed mesh of 10×8. With G₁ and G₂ the perfect crystals' ballistic conductances, the specific resistance is 1/G − (1/G₁ + 1/G₂)/2, a formula that takes the arriving electrons' directions to be randomised. 1 fΩ m² is 10⁻¹⁵ Ω m². The junction is one boundary of the periodic cell, cut midway to the next on each side, and not relaxed again. The program's second, refined self-consistent run was left out.", "structure_found_by": "The clean boundary is the lowest that r²SCAN relaxed after a search on learned potentials. The learned potential PET-MAD relaxed one C atom in each of 262 of the boundary's holes, which gave 82 unlike sites that lie within 4 Å of its plane and beside a disturbed atom. This series takes that potential's three lowest, and others spread evenly over its ranks. This one was number 2 from the lowest, and r²SCAN relaxed it, with no annealing. The guests repeat with the cell.", "tests": "For three lone O and C atoms at such boundaries in Ru and Cu, finer meshes at the boundary changed the segregation energy by at most 0.025 eV (2.5%). A finer sum over k-points, with 15 Å of each crystal in place of 11, changed the added resistance by at most 3% of itself. Thicker grains weren't tested with a guest. Without one, grains about 1.7 times as thick changed the resistance by 7% in MoSi2, by 4% in Cu and by under 2% in seven other conductors. On 15 ordered grain boundaries in 11 conductors, 25 Å of each crystal in the slab changed the resistance by at most 0.5%. As a second code, SIESTA with TBtrans repeated 21 of our smaller general boundaries and faults in PBEsol, on the same structures and by the same formula. Of those, 9 had guests, and all were drawn at random. Our DFT code's whole resistance differed from SIESTA's by a median 0.9%, and by at most 19%.", "lab_check": "We found no usable measurement of what a known amount of an impurity adds to a boundary's resistance. On elemental metals' clean boundaries this method missed its lab check, as in earlier studies, since real polycrystals resisted up to several times as much. These energies haven't been compared with measurements.", "geometry": {"chosen": "At random, from the boundaries with unlike planes on the two sides that fit a small periodic cell, are turned by over 15° and lie over 10° from a symmetric one, leaving out those near Σ3 to Σ11. It stands for a general boundary, but isn't a draw from a real film's.", "lower grain": {"plane": "(5 -14 3)", "along_x": "[-1 -1 -3]"}, "upper grain": {"plane": "(-5 -13 6)", "along_x": "[-1 -1 -3]"}, "disorientation_deg": 40.5, "that_smallest_equivalent_rotation's_axis_from_the_boundary's_normal_deg": 90, "sigma": 23, "largest_strain_of_either_grain_in_the_plane_percent": 0.0, "r²SCAN_lattice_constants_A": [3.151, 3.151, 3.151]}, "guests_per_nm2": 0.66, "segregation_energy_eV": {"r²SCAN": -2.4, "PBEsol": -2.42, "RPBE": -2.18}, "resistance": {"r²SCAN": {"specific_resistance_fOhm_m2": 1.0, "conductance_per_fOhm_m2": 0.5487, "perfect_crystal's_ballistic_conductance_per_fOhm_m2": {"lower grain": 1.23, "upper grain": 1.21}, "percent_of_channels_reflected": {"lower grain": 55.3, "upper grain": 54.6}, "percent_that_must_reflect_for_want_of_a_channel_at_the_same_wavevector_of_this_cell": {"lower grain": 4.0, "upper grain": 3.0}, "change_in_the_resistance_on_every_other_k_point_percent": 1.3}, "PBEsol": {"specific_resistance_fOhm_m2": 0.96, "conductance_per_fOhm_m2": 0.5694, "perfect_crystal's_ballistic_conductance_per_fOhm_m2": {"lower grain": 1.26, "upper grain": 1.25}, "percent_of_channels_reflected": {"lower grain": 54.9, "upper grain": 54.4}, "percent_that_must_reflect_for_want_of_a_channel_at_the_same_wavevector_of_this_cell": {"lower grain": 4.0, "upper grain": 3.0}, "change_in_the_resistance_on_every_other_k_point_percent": 0.5}, "LAK": {"specific_resistance_fOhm_m2": 1.06, "conductance_per_fOhm_m2": 0.524, "perfect_crystal's_ballistic_conductance_per_fOhm_m2": {"lower grain": 1.18, "upper grain": 1.16}, "percent_of_channels_reflected": {"lower grain": 55.7, "upper grain": 54.9}, "percent_that_must_reflect_for_want_of_a_channel_at_the_same_wavevector_of_this_cell": {"lower grain": 4.0, "upper grain": 3.0}, "change_in_the_resistance_on_every_other_k_point_percent": 1.4}}, "its_range_across_methods_as_percent_of_their_mean": 9.5, "resistivity_that_one_such_boundary_across_a_line_every_10_nm_would_add_uOhm_cm": {"r²SCAN": 10.0, "PBEsol": 9.6, "LAK": 10.6}, "the_clean_boundary": {"r²SCAN_energy_J_m2": 2.13, "specific_resistance_fOhm_m2": {"r²SCAN": 0.928, "PBEsol": 0.891, "LAK": 0.975}}, "added_resistance": {"fOhm_m2": {"r²SCAN": 0.074, "PBEsol": 0.069, "LAK": 0.08}, "as_percent_of_the_clean": {"r²SCAN": 8.0, "PBEsol": 7.7, "LAK": 8.2}, "agreement": "Every method has the resistance rise.", "fOhm_m2_on_every_other_k_point": {"r²SCAN": 0.077, "PBEsol": 0.07, "LAK": 0.085}}, "the_boundary": {"about": "In r²SCAN, against the perfect crystal with as many atoms. An atom is disturbed if its dozen or so nearest neighbours lie, as a root mean square, over 0.27 Å from their places on either side. Those counts, the distances and the holes are of the host's atoms alone. A guest's neighbours reach to 1.25 times its shortest bond to another element, allowing for the atoms' sizes.", "guests": [{"height_over_the_boundary's_plane_A": 0.1, "neighbours_A": [["Mo", 2.14], ["Mo", 2.2], ["Mo", 2.21], ["Mo", 2.22], ["Mo", 2.22], ["Mo", 2.32], ["Mo", 2.36]], "Voronoi_volume_A3": 10.1, "Bader_charge_e": -1.5}], "the_guest_in_the_bulk": {"sort": "an added atom", "neighbours_A": [["Mo", 1.95], ["Mo", 1.95], ["Mo", 2.18], ["Mo", 2.18], ["Mo", 2.18], ["Mo", 2.18]], "Voronoi_volume_A3": 9.2, "Bader_charge_e": -1.56}, "farthest_that_a_host_atom_moved_A": 0.27, "with_the_guests": {"repeat's_area_A2": 150.6, "excess_volume_A3_per_A2": 0.26, "disturbed_atoms_per_nm2": 33.2, "thickness_of_their_layer_A": 5.7, "change_in_pairs_within_3.8_A_per_nm2": {"Mo–Mo": -10.0}, "shortest_distances_A": {"Mo–Mo": {"here": 2.45, "in_the_bulk": 2.73}}, "roomiest_hole's_distance_to_its_atoms_A": {"here": 2.18, "in_the_bulk": 1.76}}, "clean": {"repeat's_area_A2": 150.6, "excess_volume_A3_per_A2": 0.23, "disturbed_atoms_per_nm2": 34.5, "thickness_of_their_layer_A": 5.6, "change_in_pairs_within_3.8_A_per_nm2": {"Mo–Mo": -10.6}, "shortest_distances_A": {"Mo–Mo": {"here": 2.42, "in_the_bulk": 2.73}}, "roomiest_hole's_distance_to_its_atoms_A": {"here": 2.12, "in_the_bulk": 1.76}}}, "structure": {"repeat_in_the_plane_A": [[10.4499, 0.0, 0.0], [0.95, 14.4074, 0.0]], "lower_crystal": {"fills_the_heights_below_A": 0.0, "vectors_A": [[-5.225, 0.0, 0.0], [-0.95, -14.4074, 0.0], [0.475, -5.1992, 0.2078]], "atoms_A": [["Mo", 5.462, 9.803, -0.104]]}, "atoms_between_A": [["Mo", 5.933, 4.617, 0.072], ["Mo", 0.708, 4.616, 0.074], ["Mo", 2.141, 13.81, 0.327], ["Mo", 7.365, 13.808, 0.329], ["Mo", 2.612, 8.608, 0.532], ["Mo", 7.837, 8.608, 0.533], ["Mo", 3.088, 3.422, 0.701], ["Mo", 8.314, 3.42, 0.706], ["Mo", 4.512, 12.609, 0.955], ["Mo", 9.737, 12.61, 0.958], ["Mo", 4.991, 7.423, 1.16], ["Mo", 10.215, 7.422, 1.162], ["Mo", 5.462, 2.237, 1.321], ["Mo", 0.237, 2.237, 1.322], ["Mo", 1.661, 11.415, 1.587], ["Mo", 6.888, 11.417, 1.593], ["Mo", 2.137, 6.239, 1.758], ["Mo", 7.362, 6.237, 1.762], ["Mo", 2.616, 1.032, 1.947], ["Mo", 7.846, 1.031, 1.954], ["Mo", 4.034, 10.233, 2.214], ["Mo", 9.256, 10.234, 2.216], ["Mo", 4.516, 5.058, 2.379], ["Mo", 9.74, 5.056, 2.382], ["Mo", 5.944, 14.244, 2.582], ["Mo", 11.162, 14.244, 2.583], ["Mo", 1.19, 9.045, 2.852], ["Mo", 6.414, 9.047, 2.856], ["Mo", 6.888, 3.864, 2.971], ["Mo", 1.662, 3.863, 2.975], ["Mo", 3.093, 13.038, 3.25], ["Mo", 8.311, 13.043, 3.26], ["Mo", 3.55, 7.864, 3.439], ["Mo", 8.775, 7.866, 3.441], ["Mo", 4.051, 2.675, 3.589], ["Mo", 9.277, 2.667, 3.601], ["Mo", 10.662, 11.856, 3.868], ["Mo", 5.439, 11.859, 3.877], ["Mo", 5.953, 6.668, 4.072], ["Mo", 0.727, 6.666, 4.072], ["Mo", 1.202, 1.48, 4.19], ["Mo", 6.43, 1.483, 4.203], ["Mo", 2.611, 10.666, 4.503], ["Mo", 7.834, 10.67, 4.512], ["Mo", 3.069, 5.491, 4.659], ["Mo", 8.294, 5.484, 4.667], ["Mo", 3.609, 0.266, 4.817], ["Mo", 8.809, 0.257, 4.851], ["Mo", 10.197, 9.497, 5.121], ["Mo", 4.974, 9.503, 5.126], ["Mo", 5.473, 4.296, 5.277], ["Mo", 10.705, 4.297, 5.287], ["Mo", 1.658, 13.475, 5.438], ["Mo", 6.881, 13.488, 5.478], ["Mo", 7.855, 3.121, 5.801], ["Mo", 2.629, 3.123, 5.802], ["Mo", 2.119, 8.285, 5.815], ["Mo", 7.345, 8.289, 5.821], ["Mo", 9.755, 7.115, 6.223], ["Mo", 4.526, 7.118, 6.225], ["Mo", 9.184, 12.337, 6.308], ["Mo", 3.97, 12.358, 6.32], ["Mo", 10.2, 1.889, 6.467], ["Mo", 4.993, 1.914, 6.469], ["Mo", 1.05, 11.114, 6.733], ["Mo", 6.263, 11.128, 6.746], ["Mo", 2.232, 0.799, 6.956], ["Mo", 7.426, 0.82, 7.048], ["Mo", 6.822, 5.934, 7.151], ["Mo", 1.588, 5.934, 7.165], ["Mo", 8.783, 9.894, 7.381], ["Mo", 3.561, 9.905, 7.388], ["Mo", 3.908, 4.642, 7.501], ["Mo", 9.146, 4.614, 7.517], ["Mo", 11.007, 13.89, 7.734], ["Mo", 5.785, 13.986, 7.753], ["Mo", 6.615, 3.297, 8.045], ["Mo", 1.39, 3.235, 8.095], ["Mo", 0.786, 9.023, 8.242], ["Mo", 5.998, 9.045, 8.253], ["C", 0.671, 1.188, 8.473], ["Mo", 9.259, 7.064, 8.643], ["Mo", 4.047, 7.063, 8.65], ["Mo", 7.431, 11.862, 8.892], ["Mo", 2.192, 11.837, 8.907], ["Mo", 9.214, 2.109, 9.154], ["Mo", 3.965, 2.198, 9.178], ["Mo", 3.372, 14.182, 9.197], ["Mo", 8.67, 14.115, 9.221], ["Mo", 5.371, 4.634, 9.68], ["Mo", 10.589, 4.646, 9.698], ["Mo", 6.744, 6.859, 9.834], ["Mo", 1.519, 6.866, 9.839], ["Mo", 9.81, 11.388, 9.856], ["Mo", 4.569, 11.411, 9.858], ["Mo", 8.282, 9.097, 9.943], ["Mo", 3.064, 9.099, 9.949], ["Mo", 5.874, 13.749, 10.362], ["Mo", 11.114, 13.737, 10.394], ["Mo", 6.331, 1.705, 10.403], ["Mo", 1.134, 1.761, 10.563], ["Mo", 7.789, 4.023, 10.695], ["Mo", 2.575, 4.024, 10.7], ["Mo", 9.165, 6.321, 11.113], ["Mo", 3.95, 6.318, 11.118], ["Mo", 5.392, 8.637, 11.166], ["Mo", 10.617, 8.638, 11.167], ["Mo", 6.864, 10.905, 11.284], ["Mo", 1.643, 10.906, 11.302], ["Mo", 8.273, 13.234, 11.576], ["Mo", 3.05, 13.245, 11.58], ["Mo", 8.723, 1.198, 11.741], ["Mo", 3.507, 1.193, 11.744], ["Mo", 4.927, 3.475, 12.024], ["Mo", 10.13, 3.489, 12.034], ["Mo", 6.355, 5.819, 12.294], ["Mo", 1.136, 5.822, 12.299], ["Mo", 7.776, 8.137, 12.457], ["Mo", 2.552, 8.138, 12.462], ["Mo", 9.231, 10.447, 12.569], ["Mo", 4.01, 10.451, 12.57], ["Mo", 10.638, 12.741, 12.754], ["Mo", 5.414, 12.743, 12.756], ["Mo", 5.89, 0.68, 12.983], ["Mo", 0.66, 0.675, 13.023], ["Mo", 7.29, 2.983, 13.205], ["Mo", 2.082, 2.995, 13.24], ["Mo", 8.723, 5.3, 13.502], ["Mo", 3.503, 5.301, 13.507], ["Mo", 10.149, 7.636, 13.701], ["Mo", 4.926, 7.639, 13.704], ["Mo", 6.36, 9.937, 13.842], ["Mo", 1.136, 9.94, 13.846], ["Mo", 7.789, 12.249, 14.015], ["Mo", 2.568, 12.247, 14.022], ["Mo", 8.259, 0.18, 14.24], ["Mo", 3.048, 0.186, 14.248], ["Mo", 9.677, 2.485, 14.483], ["Mo", 4.455, 2.486, 14.491], ["Mo", 0.657, 4.807, 14.739], ["Mo", 5.881, 4.802, 14.742], ["Mo", 2.084, 7.127, 14.95], ["Mo", 7.307, 7.124, 14.95], ["Mo", 8.729, 9.437, 15.107], ["Mo", 3.509, 9.438, 15.112]], "upper_crystal": {"fills_the_heights_above_A": 15.213, "vectors_A": [[-5.225, 0.0, 0.0], [-0.95, -14.4074, 0.0], [1.425, 2.3177, 0.2078]], "atoms_A": [["Mo", 8.731, 9.437, 15.109]]}}, "run_times": ["relaxations of the guest in the boundary's holes, on the learned potential PET-MAD (288 atoms): 974 s on 32 vCPUs (AMD EPYC).", "r²SCAN relaxation of the boundary with its guest, in our DFT code (288 atoms): 25 s on one H200.", "r²SCAN single points of the grains' perfect crystals, in our DFT code, 2 runs (1 atoms): 8 to 12 s each on one H200.", "r²SCAN relaxation of the clean boundary, in our DFT code (286 atoms): 16 s on one H200.", "relaxations of the guest in the perfect crystal's holes, on the learned potential PET-MAD (145 atoms): 44 s on 32 vCPUs (AMD EPYC).", "r²SCAN relaxation of the guest in the perfect crystal, in our DFT code, 2 runs (144 to 145 atoms): 14 to 24 s each on one H200.", "r²SCAN single point of the perfect supercell, in our DFT code, 2 runs (144 atoms): 8 to 79 s each on one H200.", "r²SCAN single point of the guest in the perfect crystal, in our DFT code (145 atoms): 89 s on one H200.", "PBEsol relaxation of the bulk, in our DFT code (1 atoms): 7 s on 16 vCPUs (AMD EPYC).", "PBEsol single point of the guest in the perfect crystal, in our DFT code (145 atoms): 55 s on one H200.", "PBEsol single point of the perfect supercell, in our DFT code (144 atoms): 38 s on one H200.", "RPBE relaxation of the bulk, in our DFT code (1 atoms): 9 s on 16 vCPUs (AMD EPYC).", "RPBE single point of the guest in the perfect crystal, in our DFT code (145 atoms): 60 s on one H100.", "RPBE single point of the perfect supercell, in our DFT code (144 atoms): 38 s on one H200.", "r²SCAN single point of the bicrystal with its guests, in our DFT code (288 atoms): 168 s on one H200.", "PBEsol single point of the bicrystal with its guests, in our DFT code (288 atoms): 85 s on one H200.", "PBEsol single points of the grains' perfect crystals, in our DFT code (1 atoms): 18 s on one H200.", "RPBE single point of the bicrystal with its guests, in our DFT code (288 atoms): 94 s on one H200.", "RPBE single points of the grains' perfect crystals, in our DFT code (1 atoms): 10 s on one H200.", "r²SCAN single point of the bicrystal, in our DFT code (286 atoms): 163 s on one H200.", "PBEsol single point of the bicrystal, in our DFT code (286 atoms): 86 s on one H200.", "RPBE single point of the bicrystal, in our DFT code (286 atoms): 91 s on one H200.", "r²SCAN transmission in our DFT code, 2 runs (432 to 433 atoms): 544 to 554 s each on one H200.", "PBEsol transmission in our DFT code, 2 runs (432 to 433 atoms): 506 to 567 s each on one H200.", "LAK transmission in our DFT code, 2 runs (432 to 433 atoms): 605 to 610 s each on one H200.", "r²SCAN relaxation of the boundary with its guests taken out again, in our DFT code (286 atoms): 31 s on one H200."]}